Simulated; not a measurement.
{"formula": "La5Ga", "space_group": "C2/m", "property": "orbital make-up of the electronic states", "method": {"name": "r²SCAN, with Löwdin's projections of the states", "program": "our DFT code", "known_error": "In our tests on 61 crystals, our DFT code and VASP agreed within 0.05 eV on a centre and 1 point on a share nine times in ten, but another choice of orbitals often changes a share by 10 to 60% of itself, and typically moves a centre by 0.1 eV, or by 0.3 for an early metal's d and 0.7 for a metal's p."}, "notes": ["Our DFT code projects the states on free atoms' orbitals, made orthogonal by Löwdin's method, and our own script averages over energy, so counts and shares are approximate.", "A shell's centre is the mean energy of the middle 80% of its filled states, over all its element's atoms, and its marks are the means around their 10% and 90% points. Its count includes its share of the bonds, so a formally empty shell has one too.", "Energies are from the Fermi level, and states are counted down to −12 eV, or −17 for La 5d, Ga 4s and Ga 4p. A shell may have gaps between its marks, so its centre is a mean and needn't be a level. Weight in a distant band can pull a mark far out, and the centre too.", "Densities of states are of both spins, and are converged to about 5%, except beside narrow peaks and in dips. Those at the Fermi level are averaged over about 0.1 eV, so beside a steep edge they take in its tail.", "The rest of the states lies in shells that aren't named, such as most elements' outer s, or in no orbital, as between the atoms. Most metals' empty p shells aren't projected on, so their neighbours' counts and shares take in part of that weight.", "The d shell of La is wide enough to take in part of the neighbours' states, so its weight in the filled states and at the Fermi level can be too high.", "The f shell of La is empty in the free atom, so its count is mixed in from other states, and its weight in the filled states and at the Fermi level depends much on the projection."], "caution": "The crystal's structure or ground state is in some doubt; see the notes after the results.", "values": {"filled_shells": {"La 5d": {"electrons_per_atom": 2.2, "centre_eV": -1.03, "lower_mark_eV": -2.6, "upper_mark_eV": -0.2}, "La 4f": {"electrons_per_atom": 0.1, "centre_eV": -0.68, "lower_mark_eV": -1.9, "upper_mark_eV": -0.1}, "Ga 4s": {"electrons_per_atom": 1.2, "centre_eV": -6.0, "lower_mark_eV": -6.3, "upper_mark_eV": -4.8}, "Ga 4p": {"electrons_per_atom": 1.9, "centre_eV": -1.61, "lower_mark_eV": -2.3, "upper_mark_eV": -0.5}}, "states_at_the_fermi_level_per_eV_per_atom": 1.07, "mean_states_per_eV_per_atom_in_ranges_from_the_fermi_level": {"−1.5 to 0 eV": 1.19, "−0.3 to 0 eV": 1.22, "0 to 0.3 eV": 1.2, "0 to 1.5 eV": 1.7}, "shares_at_the_fermi_level_percent": {"La 5d": 74, "La 4f": 9, "Ga 4p": 6, "the rest": 10}, "states_at_the_fermi_level_per_eV_per_atom_of_its_element": {"La 5d": 0.95, "La 4f": 0.12, "Ga 4s": 0.028, "Ga 4p": 0.41}}, "structure": {"cell": {"a": 12.78, "b": 3.91, "c": 8.962, "beta": 112.44}, "sites": [["La", "2a", 0, 0, 0], ["La", "4i", 0.3394, 0, 0.2103], ["La", "4i", 0.3602, 0, 0.6385], ["Ga", "2c", 0, 0, 0.5]], "relaxed_in": "r²SCAN", "starting_structure": "a calculated one from the Alexandria database"}, "ground_state": {"method": "r²SCAN", "program": "our DFT code", "energy_above_hull_meV_per_atom": 58, "magnetic_order": "ferromagnetic", "kind_of_order_is_decided_in_this_method": false}, "notes_on_the_results": {"notes": ["Within 1.5 eV of the Fermi level the density of states, per eV and atom and averaged over about 0.1 eV, is highest (2.68) at the upper end of that range. Within 1.5 eV of the Fermi level it is lowest (1.02) at the lower end of that range.", "The remaining notes are on the crystal's structure and ground state.", "Another structure of this formula, one from Alexandria in space group Cm, lies 8 meV per atom below the crystal.", "The magnetic order is undecided, since the lowest states are too close to rank with confidence. DFT often gives a metal weak moments that the real one lacks, so this one's may not be real."]}, "run_times": {"this_property": ["Our DFT code, r²SCAN single point with density of states, 2 runs (6 atoms, 500 k-points, 2,592-point k-mesh for the density of states, spin-polarised): 97 s to 2.3 min each on 16 vCPUs (AMD EPYC)."]}}